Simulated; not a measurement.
{"step": "CH3OH* → CH3O* + H*", "face": "IrAl(110)", "about": "Part of a network of reactions for the thermal atomic layer deposition of IrAl on itself. The slab was cut from the crystal at rev-vdW-DF2's lattice (a = 3.006 Å), and is 6.5 Å thick, with its lowest 50% of atoms held and Al and Ir outermost. In rev-vdW-DF2 it had the lowest surface energy, by only 1 to 3%, of 8 endings of 5 low-index faces that aren't polar, each in its smallest cell, at chemical potentials midway between those of the film's equilibria with its two neighbouring solids. In rev-vdW-DF2's tests of this slab with Cl, CO and an adatom, a finer k-mesh than the energies' moved an energy of adsorption by up to 0.04 eV (2.2%), a wider cell (where the site was the same) by 0.02 eV (1.0%), and more held layers by 0.08 eV (4.1%), where the percentages are of those energies' mean size.", "method": "Plane-wave PAW DFT in our DFT code. rev-vdW-DF2 made the structures and vibrations, from starts that learned potentials proposed, and r²SCAN+rVV10, optB88-vdW and RPBE are single points on those structures. optB88-vdW is close kin to rev-vdW-DF2, so their agreement shows little, and RPBE has no dispersion, so it binds large fragments too weakly. A star marks what is adsorbed. Each fragment is alone in its cell on a clean face, where a film that grows is crowded and rough. Energies are electronic, with no zero-point energy unless they say so. The slab is Al32Ir32, with its lowest 32 atoms held, in a cell of 1.02 nm² by 22.5 Å, with a dipole correction. Its k-mesh is 2×2 shifted for structures and 3×3 for energies, which are extrapolated from a Gaussian smearing of 0.2 eV. Each energy had a search for lower electronic states. rev-vdW-DF2's also tested for a magnet, and the other methods have spin only where it found one. Wavenumbers are with the slab held still, so by the reduced mass the stretch of a bond to one of its atoms is too low, by up to about half where that atom is much the lighter. Reactants and products are each at their lowest found, and apart, from runs that aren't among those timed here. Free molecules and solids were relaxed in rev-vdW-DF2 too, in cells and meshes of their own, and each method has one cutoff for them and the slab. Atoms count as bonded within 1.22 times the sum of their covalent radii plus 0.1 Å, and hollows of different stacking aren't told apart.", "search": "The learned potential PET-MAD began 18 scans and 40 guesses with the bonds half made, and refined the lowest, which it also tried at 24 other places. Another learned potential climbed from 32 copies of the lowest tops. DFT tried 2 of the lowest paths, and a lower one may exist. Moves between sites and conformers are taken to be faster than the step. One calculator jumped between all these structures, which is the likely cause of any warning on its trajectory's energy.", "known_errors": ["Against 15 barriers of small molecules on Ru, Rh, Ir and NiAl, derived from measurements (three are those of functionals that match molecular beams, one of them RPBE), the mean absolute error was 0.41 eV (46% of the mean size) in rev-vdW-DF2, 0.50 (55%) in r²SCAN+rVV10, 0.35 (39%) in optB88-vdW and 0.16 (18%) in RPBE. On average rev-vdW-DF2 put the 7 from the gas 0.56 eV (77%) too low, the 5 splittings on the surface 0.29 eV (31%) too low and the 3 recombinations 0.28 eV (22%) too high. In rev-vdW-DF2, 29 differences between them of over 0.2 eV (0.87 on average) were 58% off, and 86% had the right sign. So rev-vdW-DF2 missed our pass mark (0.2 eV and 25%, with differences under 50% off and 85% right in sign). RPBE met it. Trends between faces are barely tested. No measured case had a halogen, a precursor or a large ligand, or was on Mo or a silicide.", "A random 162 steps were searched again on PET-MAD alone, about three times as hard and from another seed. In rev-vdW-DF2 its top was over 0.1 eV lower (about 14% of a typical barrier) in 24, and that much higher in 11. Only 10 of the lower ones were converged saddles that lead to the products, and those were at most 0.5 eV lower.", "As a test of the program alone, VASP made r²SCAN+rVV10 single points on the same structures for 1099 steps of smaller fragments without spin. Its barriers differed from our DFT code's by a mean 0.004 eV (0.6% of their mean size), and by at most 0.03."], "outcome": "The top is a saddle that was converged on DFT's forces, with a negative curvature along its mode. DFT relaxations from its two sides gave the structures before and after it. Those could stop at 0.05 eV/Å, so either may be a shelf and no true minimum.", "top_above_the_reactants_eV": {"rev-vdW-DF2": 0.45, "r²SCAN+rVV10": 0.52, "optB88-vdW": 0.46, "RPBE": 0.53, "range": "0.08 eV, 16% of their mean size (0.07 eV without RPBE)"}, "top_above_the_free_molecule_eV": {"rev-vdW-DF2": -0.32, "r²SCAN+rVV10": -0.34, "optB88-vdW": -0.37, "RPBE": 0.28, "range": "0.65 eV, 198% of their mean size (0.05 eV without RPBE)", "signs": "differ, but only by RPBE's"}, "reaction_energy_eV": {"rev-vdW-DF2": -0.7, "r²SCAN+rVV10": -0.8, "optB88-vdW": -0.69, "RPBE": -0.41, "range": "0.39 eV, 60% of their mean size (0.11 eV without RPBE)", "signs": "agree"}, "rates": {"about": "By transition-state theory, at kT/h over the highest in free energy of the top and the two sides, with no tunnelling, diffusion or count of equivalent paths. Where two fragments meet, a constant is per site, and is to be multiplied by both coverages. The adsorbate's atoms vibrate harmonically on a rigid slab, with imaginary modes and those under 50 cm⁻¹ raised to that, which understates the entropy of what is loosely bound.", "°C": [200, 300, 400], "forward": {"rev-vdW-DF2_zero_point_change_to_the_top_eV": -0.19, "rev-vdW-DF2_prefactor_over_the_top_at_300_°C_per_s": "3.2e+12", "log10_rate_constant_per_s": {"rev-vdW-DF2": [9.7, 10.2, 10.6], "r²SCAN+rVV10": [8.9, 9.6, 10.1], "optB88-vdW": [9.6, 10.2, 10.6], "RPBE": [8.9, 9.5, 10.0], "range": [0.8, 0.7, 0.6], "range_without_RPBE": [0.8, 0.6, 0.5]}}, "backward": {"rev-vdW-DF2_zero_point_change_to_the_top_eV": -0.06, "rev-vdW-DF2_prefactor_over_the_top_at_300_°C_per_s": "8.3e+12", "log10_rate_constant_per_s": {"rev-vdW-DF2": [1.3, 3.3, 4.8], "r²SCAN+rVV10": [-0.6, 1.8, 3.5], "optB88-vdW": [1.3, 3.3, 4.8], "RPBE": [3.5, 5.2, 6.4], "range": [4.1, 3.4, 2.9], "range_without_RPBE": [1.9, 1.5, 1.3]}}, "from_the_gas": {"about": "Of an ideal gas that is trapped at every collision, and then either leaves or takes this step, on 15 sites a nm².", "collisions_per_site_and_s_at_10_Pa": [14000.0, 13000.0, 12000.0], "log10_chance_per_collision": {"rev-vdW-DF2": [0.0, -0.1, -0.3], "r²SCAN+rVV10": [0.0, -0.1, -0.3], "optB88-vdW": [0.0, -0.1, -0.2], "RPBE": [-5.3, -4.9, -4.5], "range": [5.3, 4.8, 4.3], "range_without_RPBE": [0.0, 0.0, 0.1]}}}, "in_rev-vdW-DF2": {"apart": {"CH3OH*": "O to 1 Al", "CH3O*": "O to 2 Al and 1 Ir", "H*": "H to 1 Ir"}, "along_the_path": {"before": {"eV_against_the_top_on_the_structures_mesh": -0.43, "parting_O5–H6_Å": 0.98, "bonded": "O to 1 Al"}, "top": {"eV_against_the_top_on_the_structures_mesh": 0.0, "parting_O5–H6_Å": 1.35, "bonded": "O to 1 Al; H to 1 Ir"}, "after": {"eV_against_the_top_on_the_structures_mesh": -1.2, "parting_O5–H6_Å": 3.87, "bonded": "O to 2 Al and 1 Ir; H to 1 Ir"}}, "at_the_top": {"bonds_to_the_slab_Å": {"O5–Al(s)": [1.86], "H6–Ir(s)": [1.84]}, "own_bonds_Å": {"C1–H2": 1.1, "C1–H3": 1.1, "C1–H4": 1.1, "C1–O5": 1.43}, "bader_charge_e": -0.46, "bader_charges_e": {"C1": 0.47, "H2": 0.02, "H3": 0.02, "H4": 0.0, "O5": -1.2, "H6": 0.23}, "work_function_eV": {"clean": 5.22, "with_it": 4.9}, "d_band_centre_of_the_bonded_atoms_when_clean_eV": -1.69, "largest_move_of_a_slab_atom_Å": 0.33, "wavenumbers_cm-1": "1002i 64 92 115 180 272 412 707 993 1101 1137 1176 1412 1425 1440 2895 2971 3014", "structure_Å": "C1 0.00 0.00 3.09; H2 -0.49 0.18 4.06; H3 0.57 -0.94 3.13; H4 0.71 0.82 2.88; O5 -1.00 -0.09 2.07; H6 -1.29 1.05 1.41; Al(s) -0.75 -0.66 0.32; Ir(s) -1.63 1.86 -0.21"}}, "notes": ["No barrier was sought between the gas and its adsorbed state."], "run_times": ["a search for a fragment's poses with the learned potential PET-MAD (70 atoms): 133 s on 16 vCPUs (AMD EPYC).", "a search for a step's saddles with the learned potential PET-MAD (70 atoms): 571 s on 16 vCPUs (AMD EPYC).", "rev-vdW-DF2 search for a saddle and its ends in our DFT code, with the learned potential PET-MAD choosing the steps, 2 runs (70 atoms): 285 to 716 s each on 16 vCPUs (AMD EPYC, Intel Xeon).", "rev-vdW-DF2 relaxation of a slab in our DFT code (64 atoms): 18 s on 16 vCPUs (AMD EPYC).", "rev-vdW-DF2 single point on a slab in our DFT code, with a search for lower electronic states, 3 runs (64 to 70 atoms): 18 to 173 s each on 16 vCPUs (AMD EPYC).", "r²SCAN+rVV10 single point on a slab in our DFT code, with a search for lower electronic states, 2 runs (64 to 70 atoms): 67 to 127 s each on 16 vCPUs (AMD EPYC).", "optB88-vdW single point on a slab in our DFT code, with a search for lower electronic states, 2 runs (64 to 70 atoms): 24 to 42 s each on 16 vCPUs (AMD EPYC).", "RPBE single point on a slab in our DFT code, with a search for lower electronic states, 2 runs (64 to 70 atoms): 18 to 64 s each on 16 vCPUs (AMD EPYC).", "searches for saddles and their ends with a learned potential, and not DFT (70 atoms): 7 s on one shared H100.", "rev-vdW-DF2 force constants of an adsorbate by finite differences in our DFT code (70 atoms): 287 s on 16 vCPUs (AMD EPYC)."]}